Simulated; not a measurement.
{"formula": "MgV4O4(PO4)4", "space_group": "P-1", "property": "magnetic ground state among collinear orders", "method": {"name": "r²SCAN+U (U = 1 eV on V)", "program": "dft", "known_error": "On oxides and halides with a U in our tests, it told rightly whether a magnet has a net moment or is an antiferromagnet in 158 of 184, missed measured ordered moments by 0.3 μB on average, and gave an order to 10 of 11 that really have none. Its competing phases and elements may have used one too. Put on one zero, their energies agreed within 0.13 meV per atom in nine of ten, but about one magnetic run in fifty ended in another state."}, "notes": ["The moments are spins alone, and a site's is that within a sphere whose radius is about 0.4 of its atom's shortest bond.", "A label such as V1 counts that element's sites, in the structure's order.", "A U can give moments to a compound with one d electron that really has none, as it does the metal SrVO₃, and VO₂, whose ions really pair."], "caution": "Some of these results are doubtful; see the notes after them.", "structure": {"cell": {"a": 5.15, "b": 7.225, "c": 10.042, "alpha": 99.47, "beta": 104.2, "gamma": 109.72}, "sites": [["Mg", "1a", 0, 0, 0], ["V", "1b", 0, 0, 0.5], ["V", "1c", 0, 0.5, 0], ["V", "2i", 0.2123, 0.2712, 0.2709], ["P", "2i", 0.1399, 0.4408, 0.7076], ["P", "2i", 0.4606, 0.0566, 0.7951], ["O", "2i", 0.0187, 0.785, 0.375], ["O", "2i", 0.0449, 0.4444, 0.3446], ["O", "2i", 0.1023, 0.3192, 0.0818], ["O", "2i", 0.1949, 0.4587, 0.8674], ["O", "2i", 0.1937, 0.9793, 0.8447], ["O", "2i", 0.2109, 0.1686, 0.4153], ["O", "2i", 0.351, 0.0682, 0.1727], ["O", "2i", 0.3503, 0.027, 0.6332], ["O", "2i", 0.3547, 0.718, 0.1279], ["O", "2i", 0.4287, 0.5198, 0.6766]], "relaxed_in": "r²SCAN+U (U = 1 eV on V)", "starting_structure": "a calculated one from the Alexandria database"}, "values": {"magnetic_order": "ferromagnetic", "kind_of_order_is_decided_in_this_method": false, "net_moment_μB_per_formula_unit": 2.0, "magnetisation_T": 0.071, "site_moments_μB": {"V1": 0.18, "V3": 0.73, "O6": -0.09}, "list_of_orders": [{"order": "parallel spins", "energy_meV_per_magnetic_atom": 0}, {"order": "spins opposed in none of the V3–V3 pairs at 4.75 Å, none at 5.15 Å and all at 5.58 Å", "energy_meV_per_magnetic_atom": 0.1}, {"order": "spins opposed in none of the V3–V3 pairs at 4.75 Å, all at 5.15 Å and all at 5.58 Å", "energy_meV_per_magnetic_atom": 1.8}, {"order": "spins opposed in none of the V3–V3 pairs at 4.75 Å, all at 5.15 Å and none at 5.58 Å", "energy_meV_per_magnetic_atom": 1.9}, {"order": "spins opposed in all of the V3–V3 pairs at 4.75 Å, all at 5.15 Å and none at 5.58 Å", "energy_meV_per_magnetic_atom": 2.3}]}, "ground_state": {"method": "r²SCAN+U", "program": "dft", "energy_above_hull_meV_per_atom": 62}, "notes_on_the_results": {"notes": ["By their coarse meshes of k-points, the list's energies can be several meV off.", "The magnetic order is undecided, since the lowest states are too close to rank with confidence. The values are for one of them. The pairs that O bridges at over 140° are V–O–V at 3.41 Å (147°).", "This is the lowest state found from 18 collinear starts. The list's distances and energies, per magnetic atom, are from rougher runs with fewer k-points, on the structure relaxed from parallel spins. In the rougher runs, an opposed order at +2.4 meV per magnetic atom has a gap in r²SCAN+U that is 0.27 eV wider than parallel spins'. The list leaves out further states, from +2.4 up. The atoms that count as magnetic here are half of the V.", "The electrons with a U may settle in several states, and this is the lowest that a search found in this cell."]}}